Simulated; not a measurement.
{"formula": "V2O5", "space_group": "Pmmn", "property": "point defect", "of": {"defect": "interstitial H"}, "method": {"name": "r²SCAN+rVV10 supercell at one k-point, searched from several starting structures in PBEsol, corrected for its size, and set against HSE06's band edges, with the energies of the states that are stable or nearly so from a larger supercell of 224 atoms", "program": "VASP 6.6.1, with our DFT code for the band edges and the permittivity, and pydefect 0.10.1 for the correction", "known_error": "This sort of defect wasn't checked systematically, but donors' levels deeper than 0.1 eV were 0.4 eV from measured ones on average, and anion vacancies' 0.6 eV; formation energies were 0.5 eV off for Schottky and Frenkel pairs, nearly all in halides, and a like calculation of neutral oxygen vacancies was 0.8 eV off; those tests had no larger supercell."}, "notes": ["Charges from +1 to −1 were calculated, in a supercell of 112 atoms whose images lie 11.0 Å apart. There, at one mean-value k-point, away from Γ, VASP relaxed 14 defect structures with PBEsol, and then, with r²SCAN+rVV10, the best at each charge that the defect held. A relaxation stops, often at its first step in the second functional, once it is predicted to gain under 4 meV more in the first or 8 meV in the second, and that gain is counted. One that runs out of steps may have up to 50 meV left. The size correction (after Kumagai and Oba) uses a static permittivity of 5 to 27 by axis.", "Only its likeliest places were calculated, so a lower one may have been missed. Only the nearest neighbours are listed, so longer bonds may be left out. In such a compound of V, HSE06's gap may be too wide as well as too narrow, and the levels' depths err with it. The edges' error also passes into the formation energies of charged states, and of those with a shallow or localised carrier.", "The remaining notes are on the crystal's structure and ground state.", "A real form can lie above another if it is made at high pressure or temperature. DFT can also misrank two forms, as r²SCAN puts rutile above anatase, and hcp Co above bcc.", "In our tests on thirteen oxides of pentavalent V, the gap in r²SCAN was from 13% narrower than the measured one to 30% wider, and more often wider."], "caution": "Some of these results are doubtful; see the notes after them.", "values": {"host_band_gap_eV": 3.26, "stable_charges": [1, 0], "transition_levels": [{"charges": "+1/0", "above_valence_band_eV": 2.44, "below_conduction_band_eV": 0.82}], "formation_energy_with_fermi_level_at_valence_band_top_eV": {"+1": -2.25, "0": 0.19}, "formation_energy_with_fermi_level_in_mid_gap_eV": -0.62, "growth_for_these_energies": {"favours_the_defect": "most", "chemical_potentials_from_elements_at_0_K_eV": {"H": -1.05}, "in_equilibrium_with": ["solid V₃O₇ from the Materials Project", "solid H₂O from the Materials Project"]}, "unpaired_electrons": {"+1": 0, "0": 1}, "capture_of_a_carrier": {"charge_before": 0, "captures": "hole", "zero_phonon_line_eV": 2.44, "relaxation_energy_eV": 0.3, "mean_phonon_energy_meV": 100, "huang_rhys_factor": 3.0, "classical_barrier_to_nonradiative_capture_eV": 3.88, "emission_peak_if_radiative_eV": 2.15, "emission_width_at_300_K_eV": 0.41}}, "structure": {"origin_choice": 2, "cell": {"a": 3.535, "b": 11.564, "c": 4.222}, "sites": [["V", "4e", 0.25, 0.1018, 0.1118], ["O", "2a", 0.25, 0.25, 1.0064], ["O", "4e", 0.25, 0.1032, 0.4852], ["O", "4e", 0.25, 0.5687, 0.9962]], "relaxed_in": "r²SCAN+rVV10", "starting_structure": "a calculated one from the Materials Project"}, "ground_state": {"method": "r²SCAN+rVV10", "program": "our DFT code", "energy_above_hull_meV_per_atom": 13, "magnetic_order": "none"}, "notes_on_the_results": {"notes": ["Aligned by the mean electrostatic potential, HSE06's valence-band top lies 0.66 eV below r²SCAN+rVV10's, and its conduction-band bottom 0.59 eV above r²SCAN+rVV10's, whose gap is 2.01 eV with the supercell's settings. Unless it is said below, a deep level stays put while those edges move, so its depth changes by that edge's shift.", "With r²SCAN+rVV10, VASP also relaxed the states that are stable or nearly so in a larger supercell, of 224 atoms whose images lie 14.3 Å apart, and corrected them likewise. That changed their energies by 0.00 eV at +1, −0.02 eV at 0 and +0.02 eV at 0 with the electron trapped. The results include those changes, while the structures, the relaxation that follows a capture and any other state's energy are the first cell's. Counting from the valence-band top, the first cell alone gave (+1/0) at 2.47 eV.", "At a charge of +1, it has 1 O at 0.99 Å. At a charge of 0, with one unpaired electron and 46% of the atoms' spin on two V, it has 1 O at 0.98 Å.", "From H₂ gas at 1000 K and 1 bar, whatever else that would form, H⁺ costs −2.59 eV with the Fermi level at the valence-band top.", "At a charge of 0 the defect can capture a hole from the valence-band top, which frees 2.44 eV. The atoms then move, by 0.7 amu^½ Å in mass-weighted distance, and give 0.30 eV to phonons, so the emission peaks at 2.15 eV. Of that relaxation, 0.20 eV is the correction for the cell's size, mostly for the ions' polarisation beyond it. The motion and its forces are only those within the cell. By the forces that set off that motion, the phonons' mean energy is 100 meV, and so the Huang–Rhys factor is 3.0. That makes the band 0.41 eV wide at half its height in the cold, and 0.41 eV at 300 K. The two states' parabolas cross 3.9 eV up, which is the classical barrier to capture without light. Any error in HSE06's gap passes into these energies. Stiff modes rule the phonons' mean energy, so the Huang–Rhys factor is a lower bound. The hole is taken from its band's edge, though by this method it first traps itself in this crystal, by 0.38 eV, which would lower the zero-phonon line by as much. In our tests in GaN, this method's emission peaks were 0.15 to 0.9 eV too low.", "With the Fermi level at the valence-band top, the formation energy is 5.90 eV at a charge of −1. By these runs that charge is never stable, and in a larger cell the defect may not keep it.", "H₂ and O₂ are taken as no richer than at 1000 K and 1 bar, and all else is at 0 K. Steam and hydrogen's other gaseous compounds are counted only as solids at 0 K, so in a crystal that hydrogen reduces easily the true formation energy is higher. With the Fermi level less than 2.25 eV above the valence-band top its energy is below zero, so it would form until it had pushed the Fermi level back.", "The remaining notes are on the crystal's structure and ground state.", "The crystal's relaxation moved far from the starting structure.", "The crystal lies 13 meV per atom above another structure of this formula, one from our own calculations in space group P4/n."]}, "run_times": {"this_property": ["Our DFT code, r²SCAN single point, 2 runs (14 atoms): 8 s (48 k-points) and 14 s (224 k-points) on 4 vCPUs (AMD EPYC).", "Our DFT code, r²SCAN single point with band energies (14 atoms, 48 k-points, bands at 97 k-points): 6 s on 16 vCPUs (AMD EPYC).", "Our DFT code, r²SCAN single point with band energies, 3 runs (14 atoms): from 8 s (48 k-points, bands at 8 k-points) to 13 s (120 k-points, bands at 4 k-points) on 4 vCPUs (AMD EPYC), summing to 31 s.", "Our DFT code, HSE06 single point with band energies (14 atoms, 64 k-points, bands at 3 k-points): 50 s on 16 vCPUs (AMD EPYC).", "Our DFT code, r²SCAN DFPT Γ-point phonons, permittivity and Born charges with their ground state (14 atoms, 100 k-points, further k-points of its own for the field's response): 26 s on 16 vCPUs (AMD EPYC).", "pydefect, finite-size charge corrections, 25 runs: 2 to 5 s each on 4 vCPUs, summing to 77 s.", "Its runs, timed or not, include those on the perfect crystal, and any on an element, but not those behind its hull of competing phases."]}}